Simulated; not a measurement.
{"formula": "La2OSe2", "space_group": "P2_1/c", "property": "relaxed structure and formation energy", "method": {"name": "r²SCAN", "program": "dft", "known_error": "On compounds other than oxides and halides in our tests, it missed measured formation enthalpies by 0.06 eV per atom and volumes by 1.6% on average. Its competing phases and elements may have used any of our builds. Put on one zero, their energies agreed within 0.13 meV per atom in nine of ten, but about one magnetic run in fifty ended in another state."}, "notes": ["A learned potential took the relaxation's first steps, and DFT finished it. No distortion of lower symmetry was looked for, except any that an order of spins or orbitals brings, so the crystal may be unstable against one.", "The hull is built from a list of measured and predicted phases of these elements, in the same method. Most of those were relaxed by a learned potential and then loosely by DFT, which in a few left the potential's cell as it was.", "A label such as La1 counts that element's sites, in the structure's order.", "The formation energy is relative to double hcp La, O₂ molecules and trigonal Se.", "The relaxed crystal is itself among the listed phases, one from the Materials Project.", "The gap in r²SCAN is typically 20 to 30% too narrow, by our tests."], "caution": "Some of these results are doubtful; see the notes after them.", "structure": {"cell": {"a": 9.011, "b": 7.487, "c": 7.453, "beta": 99.47}, "sites": [["La", "4e", 0.0761, 0.1432, 0.3227], ["La", "4e", 0.3563, 0.5524, 0.2448], ["O", "4e", 0.1143, 0.0845, 0.6484], ["Se", "4e", 0.1762, 0.6359, 0.561], ["Se", "4e", 0.4213, 0.2243, 0.4719]], "relaxed_in": "r²SCAN", "before_relaxation": {"source": "a calculated one from the Materials Project", "space_group": "P2_1/c", "cell": {"a": 8.998, "b": 7.484, "c": 7.453, "beta": 99.63}, "sites": [["La", "4e", 0.0755, 0.1455, 0.3238], ["La", "4e", 0.3569, 0.5525, 0.2448], ["O", "4e", 0.1145, 0.0836, 0.6484], ["Se", "4e", 0.1777, 0.6331, 0.5636], ["Se", "4e", 0.4213, 0.224, 0.4716]]}}, "values": {"formation_energy_eV_per_atom": -2.876, "energy_above_hull_meV_per_atom": 0, "cohesive_energy_eV_per_atom": 6.03, "band_gap_eV": 2.5, "gap_is_direct": false, "least_direct_gap_eV": 2.54, "density_g_per_cm3": 6.05, "volume_Å3_per_atom": 24.8, "magnetic_order": "none", "dimensions_of_bonding": 3, "is_polar": false, "nearest_neighbours_Å": {"La–O": 2.41, "La–Se": 2.99}, "neighbours": {"La1": "3 O (1 at 2.44, 1 at 2.45 and 1 at 2.47 Å) and 4 Se at 3.05 to 3.35 Å [2 more Se at 4.13 to 4.23 Å]", "La2": "1 O at 2.41 Å and 6 Se at 2.99 to 3.14 Å", "O": "4 La at 2.41 to 2.47 Å", "Se1": "5 La at 3.04 to 3.35 Å", "Se2": "5 La at 2.99 to 3.19 Å"}, "shortest_distances_of_other_pairs_Å": {"La–La": 3.83}, "lowest_mixture_of_other_formulas": [{"formula": "La10OSe14", "space_group": "I4_1/acd", "share_of_atoms": 0.556, "formation_energy_eV_per_atom": -2.453, "structure_is_from": "the Materials Project"}, {"formula": "La2O2Se", "space_group": "P-3m1", "share_of_atoms": 0.444, "formation_energy_eV_per_atom": -3.395, "structure_is_from": "the Materials Project"}], "energy_above_that_mixture_meV_per_atom": -4}, "notes_on_the_results": {"notes": ["Through its 3 O and 4 Se, La1 shares a face with 1 La, edges with 8 La, and corners with 6 La. Through its 1 O and 6 Se, La2 shares a face with 1 La, edges with 8 La, and corners with 8 La.", "Another structure of this formula, one from the Materials Project in space group Pnma, lies 1 meV per atom above the crystal, which counts as a tie, and its volume is about 3% larger.", "No moments survive from a start with parallel spins.", "The band gap is indirect, from Γ to a point near k = (0.47, 0.36, 0). The least direct gap lies at a point near k = (0.49, 0.29, −0.01). Here k is in the reciprocal axes of the conventional cell."]}, "run_times": {"relaxation_and_ground_state": ["r²SCAN single point, 2 runs (20 atoms): 29 s (80 k-points) and 38 s (3×3×3 k-mesh, spin-polarised) on 4 vCPUs (Intel Xeon 6975P-C).", "r²SCAN relaxation (20 atoms, 3×3×3 k-mesh, 6 steps): 4 s on one H100 GPU.", "r²SCAN single point with band energies, 2 runs (20 atoms, 3×3×3 k-mesh): 8 s (bands at 15 k-points) and 18 s (bands at 74 k-points) on 16 vCPUs (AMD EPYC).", "r²SCAN single point with band energies, 2 runs (20 atoms, 3×3×3 k-mesh): 33 s (bands at 30 k-points) and 77 s (bands at 57 k-points) on 4 vCPUs.", "Together these used 19 vCPU-minutes and 4 s of an H100."]}}